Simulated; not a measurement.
{"formula": "LaFeN2", "space_group": "P3_121", "property": "surface energy and band edges", "of": {"face": "(0 1 -1 2)", "termination": "N, with N at 0.31 Å and FeN at 1.01 Å beneath it as cut"}, "method": {"name": "r²SCAN on a slab, with HSE06 for the band edges that are marked so", "program": "dft", "known_error": "Magnets with a gap are untested, and on ten faces of other crystals ionisation energies were on average 0.8 eV too low in r²SCAN and 0.4 eV off in HSE06, and up to 1.7 and 1.1 too low."}, "notes": ["The slab was started in the crystal's magnetic order, and no other was tried at the face.", "The band edges are the crystal's own, and leave out the face's states in the gap.", "The moments are sizes, for each element's outermost atoms, however deep those lie. Each is within a sphere whose radius is about 0.4 of its atom's shortest bond, so a change in that bond at the face changes the value by that alone.", "The slab's atoms weren't shaken in DFT, so any distortion that orders the orbitals at the face may have been missed. In our tests with a U on six faces whose ions have a choice of orbitals, shaking lowered two surface energies, by 12 and 23%.", "The slab is bare and stoichiometric. A learned potential (PET-OMat) chose its cut and starting positions, from which r²SCAN relaxed it, with its middle held. A reconstruction may have been missed.", "The remaining notes are on the crystal's structure and ground state.", "r²SCAN can choose the wrong magnetic order, or give one to a crystal that really has none."], "caution": "The crystal's structure or ground state is in some doubt; see the notes after the results.", "structure": {"cell": {"a": 5.628, "c": 6.458}, "sites": [["La", "3a", 0.3489, 0, "1/3"], ["Fe", "3b", 0.4182, 0, "5/6"], ["N", "6c", 0.1202, 0.6908, 0.9534]], "relaxed_in": "r²SCAN", "starting_structure": "a calculated one from the Alexandria database", "slab": {"atoms": 144, "thickness_A": 16.2, "surface_cell": {"a": 5.63, "b": 23.39, "gamma": 90.0}}}, "values": {"surface_energy_J_per_m2": 1.34, "ionisation_energy_eV": 4.19, "electron_affinity_eV": 2.86, "ionisation_energy_hse06_eV": 4.85, "electron_affinity_hse06_eV": 2.36, "gap_at_face_eV": 0.62, "filled_surface_states_above_valence_top_eV": 0.27, "empty_surface_states_below_conduction_bottom_eV": 0.44, "tensile_surface_stress_averaged_over_directions_N_per_m": 0.5, "outer_atoms_move_out_from_slab_middle_A": {"N": -0.33}, "moment_within_spheres_of_topmost_atoms_μB": {"Fe": 1.83}, "their_moment_within_spheres_in_the_crystal_μB": {"Fe": 2.92}}, "ground_state": {"method": "r²SCAN", "program": "dft", "energy_above_hull_meV_per_atom": 0, "magnetic_order": "antiferromagnetic"}, "notes_on_the_results": {"notes": ["The cut breaks 18.2 La–N (2.51 to 3.12 Å) and 6.1 Fe–N (1.92 Å) bonds per nm², besides 15.2 La–Fe (3.05 to 3.39 Å) and 6.1 La–La (3.84 Å) contacts, for the two new faces together.", "The remaining notes are on the crystal's structure and ground state.", "Without a U, the gap in r²SCAN of a compound with moments on an open d shell can be several times too narrow."]}, "run_times": {"this_property": ["The learned potential PET-OMat, first guess at the structure, which DFT may not use (24 atoms): 9 s on 4 vCPUs (AMD EPYC).", "The learned potential PET-OMat, screening and relaxations of candidate slabs, 4 runs: from 58 s (at most 96 atoms, 1 face) to 3.7 min (at most 96 atoms, 10 faces) on 16 vCPUs (AMD EPYC), summing to 9.1 min.", "r²SCAN relaxation in a fixed cell, 6 runs (spin-polarised, cell with vacuum): from 96 s (48 atoms, 6 k-points, 9 steps) to 7.4 min (96 atoms, 12 k-points, 8 steps) on 16 vCPUs (AMD EPYC), summing to 23 min.", "r²SCAN single point, 19 runs (spin-polarised): from 25 s (48 atoms, 45 k-points) to 8.4 min (48 atoms, 100 k-points, cell with vacuum) on 16 vCPUs, summing to 52 min.", "r²SCAN single point, 2 runs (24 atoms, spin-polarised): 11 s (32 k-points) and 52 s (40 k-points) on 4 vCPUs.", "r²SCAN single point (96 atoms, 60 k-points, spin-polarised, cell with vacuum): 9.7 min on 32 vCPUs (AMD EPYC).", "r²SCAN single point with band energies, 3 runs (spin-polarised, cell with vacuum): from 6.6 min (96 atoms, 15 k-points, bands at 22 k-points) to 13 min (120 atoms, 15 k-points, bands at 22 k-points) on 16 vCPUs (AMD EPYC), summing to 31 min.", "r²SCAN single point with band energies (24 atoms, 36 k-points, bands at 1 k-point, spin-polarised): 25 s on 4 vCPUs (Intel Xeon).", "HSE06 single point with band energies (24 atoms, 36 k-points, bands at 6 k-points, spin-polarised): 2.0 min on 16 vCPUs (AMD EPYC).", "HSE06 single point, 3 runs (spin-polarised, cell with vacuum): from 4.7 min (48 atoms, 6 k-points) to 13 min (96 atoms, 3 k-points) on 16 vCPUs (AMD EPYC), summing to 30 min.", "Together these used 44 vCPU-hours.", "These runs were for 4 cuts of its faces together."]}}